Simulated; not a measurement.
{"formula": "MgCoNiAl", "space_group": "F-43m", "property": "altermagnetism and spin splitting", "method": {"name": "r²SCAN", "program": "dft", "known_error": "Its classing of a given order agreed with a second analysis for all 137 antiferromagnets in our tests, so it is as sure as the calculated order and structure."}, "notes": ["The remaining notes are on the crystal's structure and ground state.", "r²SCAN puts the magnetic metals Cr, Fe and Co too low in energy beside many of their compounds, so one that has been made can seem unstable, most of all where that element is among its competing phases.", "r²SCAN can give a metal moments that are too large, or that the real one lacks, and can choose the wrong order."], "structure": {"cell": {"a": 5.854}, "sites": [["Mg", "4a", 0, 0, 0], ["Co", "4c", 0.25, 0.25, 0.25], ["Ni", "4d", 0.75, 0.75, 0.75], ["Al", "4b", 0.5, 0.5, 0.5]], "relaxed_in": "r²SCAN", "starting_structure": "a calculated one from the Open Quantum Materials Database"}, "values": {"is_altermagnet": false, "largest_spin_moment_within_a_sphere_μB": 1.18}, "ground_state": {"method": "r²SCAN", "program": "dft", "energy_above_hull_meV_per_atom": 83, "magnetic_order": "antiferromagnetic"}, "notes_on_the_results": {"notes": ["In the calculated order, spins are opposed in 2/3 of the Co–Co pairs at 4.14 Å and in none at 5.85 Å. The real crystal's pattern can be another.", "It isn't an altermagnet, since a translation takes one spin's atoms to the other's, which makes the two spins' bands the same at every k-point. None of the orders that were searched is one."]}}